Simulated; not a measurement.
{"formula": "LaPt3Au9", "space_group": "C2/m", "property": "electric field gradients and quadrupole couplings", "method": {"name": "r²SCAN", "program": "dft", "known_error": "These runs use's own PAW data, which differ from the ground state's."}, "notes": ["The gradients are for atoms at rest. Vzz is the tensor's principal value of largest size. A coupling is the size of eQVzz/h, for the isotope's tabulated quadrupole moment Q (Stone, IAEA, INDC(NDS)-0833, 2021). A site's number counts its element's sites in the structure's order.", "Spin–orbit coupling is left out, which can move the gradients at and beside Pt and Au. In our tests it moved some heavy elements' by next to nothing, and Bi's in Bi₂Se₃ by over half."], "caution": "Some of these results are doubtful; see the notes after them.", "values": {"sites": {"La": {"Vzz_1e21_V_per_m2": 5.13, "asymmetry": 0.42, "isotope": "139La", "quadrupole_coupling_size_MHz": 25.6, "highest_NQR_line_MHz": 5.38}, "Pt1": {"Vzz_1e21_V_per_m2": 12.8, "asymmetry": 0.93}, "Pt2": {"Vzz_1e21_V_per_m2": -18.3, "asymmetry": 0.54}, "Au1": {"Vzz_1e21_V_per_m2": -21.9, "asymmetry": 0.4, "Vzz_axis": "at 42° to its shortest bond (to Au)", "isotope": "197Au", "quadrupole_coupling_size_MHz": 290, "highest_NQR_line_MHz": 149}, "Au2": {"Vzz_1e21_V_per_m2": -27.0, "asymmetry": 0.23, "Vzz_axis": "at 34° to its shortest bond (to Pt)", "isotope": "197Au", "quadrupole_coupling_size_MHz": 357, "highest_NQR_line_MHz": 180}, "Au3": {"Vzz_1e21_V_per_m2": 20.2, "asymmetry": 0.93, "Vzz_axis": "towards a neighbouring Au", "isotope": "197Au", "quadrupole_coupling_size_MHz": 267, "highest_NQR_line_MHz": 152}}}, "structure": {"cell": {"a": 5.689, "b": 13.029, "c": 7.101, "beta": 112.06}, "sites": [["La", "2a", 0, 0, 0], ["Pt", "2c", 0, 0, 0.5], ["Pt", "4e", 0.25, 0.25, 0], ["Au", "2d", 0, 0.5, 0.5], ["Au", "8j", 0.1084, 0.3912, 0.2162], ["Au", "8j", 0.1531, 0.1716, 0.3374]], "relaxed_in": "r²SCAN", "starting_structure": "a calculated one from the Alexandria database"}, "ground_state": {"method": "r²SCAN", "program": "dft", "energy_above_hull_meV_per_atom": 49, "magnetic_order": "none"}, "notes_on_the_results": {"notes": ["By Löwdin's projections in the DFT code, Au1's d orbitals hold 9.71 electrons, and dxy + dx²−y² − (dxz + dyz)/2 − dz² is +0.04, with z along the axis of Vzz; Au2's d orbitals hold 9.71 electrons, and dxy + dx²−y² − (dxz + dyz)/2 − dz² is +0.05, with z along the axis of Vzz; Au3's d orbitals hold 9.74 electrons, and dxy + dx²−y² − (dxz + dyz)/2 − dz² is +0.02, with z along the axis of Vzz. These counts move charge from anions to cations, so they compare only between sites with like neighbours, and to about 0.03 electron. A positive imbalance makes Vzz more positive, but uneven p orbitals, which aren't counted, often outweigh it.", "The gradient at Pt1 and Pt2 is what is left of large parts that cancel.", "The gradient at Au1, Au2 and Au3 is less sure than the known error says. Those of linear gold(I) were 11 to 38% too small, and those of square-planar gold(III) up to 1.9 mm/s off, most of all where the measured one is near zero.", "At La, Pt1 and Pt2, a coarser mesh of k-points may change the gradient by up to a quarter, or by 0.04 × 10²¹ V/m² where it is small.", "We haven't compared a gradient at Pt1 and Pt2 with measurement, so the known error doesn't cover it.", "Where the asymmetry is near 1, Vzz's sign and axis say little."]}, "run_times": {"this_property": ["r²SCAN single point with electric field gradients (13 atoms, 864 k-points): 48 s on 16 vCPUs (Intel Xeon).", "r²SCAN single point with electric field gradients on a coarser k-mesh as a check (13 atoms, 420 k-points): 57 s on 4 vCPUs (Intel Xeon).", "r²SCAN single point (13 atoms, 420 k-points): 46 s on 16 vCPUs (Intel Xeon).", "Together these used 29 vCPU-minutes."]}}